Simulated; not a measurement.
{"formula": "CaMgAuGa", "space_group": "C2/m", "property": "Mössbauer parameters", "of": {"nucleus": "197Au"}, "method": {"name": "r²SCAN", "program": "dft", "known_error": "Those of linear gold(I) were 11 to 38% too small, and those of square-planar gold(III) up to 1.9 mm/s off, most of all where the measured one is near zero."}, "notes": ["Spin–orbit coupling is left out, which can move the gradients at and beside Au. In our tests it moved some heavy elements' by next to nothing, and Bi's in Bi₂Se₃ by over half.", "Where the asymmetry is near 1, the signs and Vzz's axis say little.", "The line was fitted to shifts from −1.47 to +2.45 mm/s, so one outside that range may be further off."], "values": {"sites": {"Au": {"isomer_shift_mm_per_s": null, "quadrupole_splitting_mm_per_s": 1.45, "Vzz_1e21_V_per_m2": 12.0, "asymmetry": 0.95, "Vzz_axis": "along a (towards a neighbouring Ca)"}}}, "structure": {"cell": {"a": 10.291, "b": 4.499, "c": 7.522, "beta": 95.49}, "sites": [["Ca", "4i", 0.0737, 0, 0.2782], ["Mg", "4i", 0.3465, 0, 0.0607], ["Au", "4i", 0.2184, 0, 0.7224], ["Ga", "4i", 0.3734, 0, 0.4393]], "relaxed_in": "r²SCAN", "starting_structure": "a calculated one from the Open Quantum Materials Database"}, "ground_state": {"method": "r²SCAN", "program": "dft", "energy_above_hull_meV_per_atom": 54, "magnetic_order": "none"}, "notes_on_the_results": {"notes": ["The parameters are for atoms at rest. Velocities are for the γ ray of 77.3 keV. The splitting has the sign of eQVzz, for the ground level's tabulated quadrupole moment Q of +547 mb (Stone, IAEA, INDC(NDS)-0833, 2021).", "At Au the isomer shift comes out as +4.85 mm/s.", "By Löwdin's projections in the DFT code, Au's d orbitals hold 9.65 electrons, and dxy + dx²−y² − (dxz + dyz)/2 − dz² is 0.00, with z along the axis of Vzz. These counts move charge from anions to cations, so they compare only between sites with like neighbours, and to about 0.03 electron. A positive imbalance makes Vzz more positive, but uneven p orbitals, which aren't counted, often outweigh it.", "The isomer shift is against a source in Pt, from the density at the nucleus by a straight line that is fitted to the measured shifts of 12 sites. It misses those by nearly a fifth of their range, so the shift isn't given as a value."]}, "run_times": {"this_property": ["r²SCAN single point with electric field gradients (8 atoms, 2,560 k-points): 70 s on 16 vCPUs (Intel Xeon).", "r²SCAN single point with electric field gradients on a coarser k-mesh as a check (8 atoms, 1,280 k-points): 69 s on 4 vCPUs (Intel Xeon).", "r²SCAN single point (8 atoms, 576 k-points): 12 s on 16 vCPUs (AMD EPYC).", "Together these used 26 vCPU-minutes."]}}